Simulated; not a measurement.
{"formula": "Pd2AuO4", "space_group": "I4_1/a", "property": "electric field gradients and quadrupole couplings", "method": {"name": "r²SCAN", "program": "dft", "known_error": "These runs use's own PAW data, which differ from the ground state's."}, "notes": ["The gradients are for atoms at rest. Vzz is the tensor's principal value of largest size. A coupling is the size of eQVzz/h, for the isotope's tabulated quadrupole moment Q (Stone, IAEA, INDC(NDS)-0833, 2021).", "Spin–orbit coupling is left out, which can move the gradients at and beside Au. In our tests it moved some heavy elements' by next to nothing, and Bi's in Bi₂Se₃ by over half."], "caution": "Some of these results are doubtful; see the notes after them.", "values": {"sites": {"Pd": {"Vzz_1e21_V_per_m2": null}, "Au": {"Vzz_1e21_V_per_m2": 2.86, "asymmetry": 0.0, "Vzz_axis": "along c", "isotope": "197Au", "quadrupole_coupling_size_MHz": 37.8, "highest_NQR_line_MHz": 18.9}, "O": {"Vzz_1e21_V_per_m2": -13.1, "asymmetry": 0.23, "isotope": "17O", "quadrupole_coupling_size_MHz": 8.1, "highest_NQR_line_MHz": 2.41}}}, "structure": {"origin_choice": 2, "cell": {"a": 5.517, "c": 11.119}, "sites": [["Pd", "8c", 0, 0, 0], ["Au", "4b", 0, 0.25, 0.625], ["O", "16f", 0.2062, 0.0408, 0.8555]], "relaxed_in": "r²SCAN", "starting_structure": "a guess, made by putting other elements into another crystal's structure, and relaxing or resizing it with learned potentials"}, "ground_state": {"method": "r²SCAN", "program": "dft", "energy_above_hull_meV_per_atom": 0, "magnetic_order": "none"}, "notes_on_the_results": {"notes": ["In 10²¹ V/m², Vzz comes out as +5.24 (asymmetry 0.50) at Pd. That isn't given as a value, since it's what is left of large parts that cancel, on which our codes have disagreed.", "By Löwdin's projections in the DFT code, Au's d orbitals hold 8.98 electrons, and dxy + dx²−y² − (dxz + dyz)/2 − dz² is −0.70, with z along the axis of Vzz. These counts move charge from anions to cations, so they compare only between sites with like neighbours, and to about 0.03 electron. A positive imbalance makes Vzz more positive, but uneven p orbitals, which aren't counted, often outweigh it.", "The gradient at Au is less sure than the known error says. Those of linear gold(I) were 11 to 38% too small, and those of square-planar gold(III) up to 1.9 mm/s off, most of all where the measured one is near zero.", "At O, a coarser mesh of k-points may change the gradient by up to a quarter, or by 0.04 × 10²¹ V/m² where it is small."]}, "run_times": {"this_property": ["r²SCAN single point with electric field gradients (14 atoms, 1,024 k-points): 28 s on 4 vCPUs (Intel Xeon).", "r²SCAN single point with electric field gradients on a coarser k-mesh as a check (14 atoms, 600 k-points): 47 s on 4 vCPUs (Intel Xeon).", "r²SCAN single point (14 atoms, 600 k-points): 15 s on 16 vCPUs (AMD EPYC).", "Together these used 9.0 vCPU-minutes."]}}